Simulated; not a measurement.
{"formula": "FePd3", "space_group": "I4/mmm", "property": "surface energy and work function", "of": {"face": "(0 0 1)", "terminations": ["2 Pd, with FePd at 1.91 Å beneath it as cut", "FePd, with 2 Pd at 1.91 Å beneath it as cut"]}, "method": {"name": "r²SCAN on a slab", "program": "dft", "known_error": "In our r²SCAN tests on four faces of Fe and Ni, work functions were 0.25 to 1.0 eV too low, and Fe's mean surface energy matched measurement; other magnets' are untested."}, "notes": ["The slab was started in the crystal's magnetic order, and no other was tried at the face.", "The surface stress is rough: in our test on one face of a metal, it went from 0.8 to 1.9 N/m with the mesh and the thickness.", "The moments are sizes, for each element's outermost atoms, however deep those lie. Each is within a sphere whose radius is about 0.4 of its atom's shortest bond, so a change in that bond at the face changes the value by that alone.", "The cut breaks 26.5 Fe–Pd (2.72 Å) and 26.5 Pd–Pd (2.72 Å) bonds per nm², for the two new faces together.", "The slab's two sides differ, so its energy and stress are their means, and any pair of numbers is in the order of the terminations.", "The slab is bare and stoichiometric. A learned potential (PET-OMat) chose its cut and starting positions, from which r²SCAN relaxed it, with its middle held. A reconstruction may have been missed, and no other thickness was tried.", "The remaining notes are on the crystal's structure and ground state.", "r²SCAN puts the magnetic metals Cr, Fe and Co too low in energy beside many of their compounds, so one that has been made can seem unstable, most of all where that element is among its competing phases.", "r²SCAN can give a metal moments that are too large, or that the real one lacks, and can choose the wrong order."], "caution": "The crystal's structure or ground state is in some doubt; see the notes after the results.", "values": {"mean_surface_energy_J_per_m2": 1.81, "work_function_eV": [4.85, 4.6], "mean_tensile_surface_stress_averaged_over_directions_N_per_m": 2.1, "outer_atoms_move_out_from_slab_middle_A": [{"Pd": -0.04}, {"Fe": -0.19, "Pd": 0.08}], "moment_within_spheres_of_topmost_atoms_μB": [{"Pd": 0.28, "Fe": 3.56}, {"Pd": 0.25, "Fe": 3.56}], "their_moment_within_spheres_in_the_crystal_μB": [{"Pd": 0.31, "Fe": 3.52}, {"Pd": 0.2, "Fe": 3.52}]}, "structure": {"cell": {"a": 3.882, "c": 7.638}, "sites": [["Fe", "2a", 0, 0, 0], ["Pd", "2b", 0, 0, 0.5], ["Pd", "4d", 0, 0.5, 0.25]], "relaxed_in": "r²SCAN", "starting_structure": "a calculated one from the Alexandria database", "slab": {"atoms": 12, "thickness_A": 11.5, "surface_cell": {"a": 3.88, "b": 3.88, "gamma": 90.0}}}, "ground_state": {"method": "r²SCAN", "program": "dft", "energy_above_hull_meV_per_atom": 6, "magnetic_order": "ferromagnetic"}, "notes_on_the_results": {"notes": ["The remaining notes are on the crystal's structure and ground state.", "Another structure of this formula, one built by analogy with a form of MnPd₃, in space group I4/mmm too but with its atoms arranged differently, lies 6 meV per atom below the crystal."]}, "run_times": {"this_property": ["The learned potential PET-OMat, first guess at the structure, which DFT may not use (4 atoms): 8 s on 4 vCPUs (AMD EPYC).", "The learned potential PET-OMat, screening and relaxations of candidate slabs, 3 runs (at most 96 atoms): from 31 s (1 face) to 85 s (13 faces) on 16 vCPUs (AMD EPYC), summing to 2.5 min.", "r²SCAN relaxation in a fixed cell, 4 runs (spin-polarised, cell with vacuum): from 23 s to 62 s (both of those: 12 atoms, 100 k-points, 4 steps) on 16 vCPUs (AMD EPYC), summing to 3.1 min.", "r²SCAN single point, 5 runs (spin-polarised): from 24 s (12 atoms, 196 k-points, cell with vacuum) to 82 s (24 atoms, 98 k-points, cell with vacuum) on 16 vCPUs (AMD EPYC), summing to 4.1 min.", "r²SCAN single point, 3 runs (4 atoms, spin-polarised): from 73 s (3,724 k-points) to 80 s (3,600 k-points) on 4 vCPUs (AMD EPYC), summing to 3.8 min.", "Together these used 2.8 vCPU-hours.", "These runs were for 4 cuts of its faces together."]}}